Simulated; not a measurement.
{"formula": "Ba2Ag2HfSe5", "space_group": "C2/m", "property": "Seebeck coefficient against doping and temperature", "of": {"carriers": "electrons"}, "method": {"name": "Boltzmann equation at a constant relaxation time, on r²SCAN's bands with spin–orbit coupling and without rVV10", "program": "The DFT code and BoltzTraP2 26.3.1", "known_error": "In our tests on 18 doped crystals with gaps under 1 eV in r²SCAN, it missed 76 measured coefficients by 24 μV/K in the median, and nine in ten by under 100. Our checks add no k-points between the lines that a note describes, so a value can occasionally be off by several times what they show, above all where many bands cross near an edge, as in a supercell."}, "notes": ["Each mass is that of one parabolic band with as many electrons and the same conductivity or Seebeck coefficient. Those are of the electrons alone, and count the undoped crystal's own among them.", "While one sign of carrier conducts, the coefficient depends on how the relaxation time changes with energy, and not on its length. The second set of values has scattering in proportion to the density of states, which in doped crystals missed measurements by more, nearly always falling short, and sometimes had the wrong sign.", "The highest power factor is sought among the dopings of 10¹⁷ to 10²¹ per cm³ that give the coefficient the carriers' own sign, and leave the Fermi level within 0.5 eV of the gap.", "Doping only moves the Fermi level in the static crystal's bands, which is crude at 10²¹ per cm³. Phonon drag and polarons are left out, and whether the crystal can be so doped or so heated isn't calculated.", "The remaining notes are on the crystal's structure and ground state.", "r²SCAN+rVV10 puts Cu's and Ag's filled d levels too high, so such a compound's gap is typically 0.6 to 1.1 eV too narrow, and can close."], "caution": "Some of these results are doubtful; see the notes after them.", "values": {"net_doping_per_cm3": [1e+18, 1e+19, 1e+20, 1e+21], "seebeck_coefficient_microvolt_per_K": {"300 K": [-450, -258, -103, -17], "600 K": [-351, -348, -167, -32], "900 K": [-100, -287, -206, -46]}, "seebeck_coefficient_with_scattering_by_density_of_states_microvolt_per_K": {"300 K": [-390, -200, -65, -25], "600 K": [-228, -290, -126, -38], "900 K": [-26, -216, -168, -47]}, "seebeck_coefficient_by_axis_microvolt_per_K": {"best conducting": {"300 K": [-455, -263, -108, -21], "600 K": [-402, -355, -173, -36], "900 K": [-187, -324, -213, -49]}, "second": {"300 K": [-443, -251, -96, 16], "600 K": [-367, -335, -152, 15], "900 K": [221, -285, -182, 5]}, "third": {"300 K": [-417, -222, -46, 11], "600 K": [117, -266, -93, -21], "900 K": [-25, 146, -118, -142]}}, "conductivity_over_relaxation_time_1e18_per_ohm_m_s": {"300 K": [0.06, 0.59, 5.5, 39], "600 K": [0.08, 0.55, 5.2, 38], "900 K": [0.43, 0.67, 4.9, 37]}, "conductivity_over_relaxation_time_by_axis_1e18_per_ohm_m_s": {"best conducting": {"300 K": [0.13, 1.3, 13, 110], "600 K": [0.18, 1.3, 13, 110], "900 K": [0.92, 1.6, 12, 100]}, "second": {"300 K": [0.032, 0.31, 2.7, 9.5], "600 K": [0.038, 0.27, 2.4, 9.1], "900 K": [0.21, 0.3, 2.1, 8.7]}, "third": {"300 K": [0.012, 0.12, 0.71, 0.83], "600 K": [0.021, 0.076, 0.51, 0.82], "900 K": [0.16, 0.13, 0.39, 1.1]}}, "undoped_seebeck_coefficient_microvolt_per_K": {"300 K": 19, "600 K": -32, "900 K": -62}, "undoped_seebeck_coefficient_with_scattering_by_density_of_states_microvolt_per_K": {"300 K": 256, "600 K": 95, "900 K": 6}, "undoped_seebeck_coefficient_by_axis_microvolt_per_K": {"best conducting": {"300 K": -109, "600 K": -132, "900 K": -152}, "second": {"300 K": 508, "600 K": 351, "900 K": 294}, "third": {"300 K": -99, "600 K": -77, "900 K": -54}}, "undoped_conductivity_over_relaxation_time_1e18_per_ohm_m_s": {"300 K": 0.00031, "600 K": 0.058, "900 K": 0.42}, "undoped_conductivity_over_relaxation_time_by_axis_1e18_per_ohm_m_s": {"best conducting": {"300 K": 0.00061, "600 K": 0.12, "900 K": 0.88}, "second": {"300 K": 0.00019, "600 K": 0.033, "900 K": 0.22}, "third": {"300 K": 0.00012, "600 K": 0.022, "900 K": 0.16}}, "undoped_carriers_of_each_sign_per_cm3": {"300 K": 2400000000000000.0, "600 K": 5.4e+17, "900 K": 4.6e+18}, "fermi_level_above_the_conduction_band_bottom_eV": {"300 K": [-0.07, 0.0, 0.1, 0.43], "600 K": [-0.19, -0.07, 0.07, 0.43], "900 K": [-0.22, -0.15, 0.04, 0.43]}, "conductivity_mass_in_electron_masses": {"300 K": [0.47, 0.48, 0.51, 0.72], "600 K": [0.51, 0.52, 0.54, 0.73], "900 K": [0.55, 0.55, 0.57, 0.76]}, "seebeck_mass_in_electron_masses": {"300 K": [0.72, 0.73, 0.8, 0.58], "600 K": [0.76, 0.76, 0.77, 0.53], "900 K": [0.74, 0.74, 0.74, 0.51]}, "highest_power_factor_over_relaxation_time_1e10_W_per_m_K2_s": {"300 K": 5.9, "600 K": 15, "900 K": 22}, "doping_at_that_power_factor_per_cm3": {"300 K": 8e+19, "600 K": 1e+20, "900 K": 2e+20}, "seebeck_coefficient_at_that_power_factor_microvolt_per_K": {"300 K": -118, "600 K": -150, "900 K": -159}, "gap_of_these_bands_eV": 0.43}, "structure": {"cell": {"a": 13.475, "b": 4.13, "c": 10.857, "beta": 119.36}, "sites": [["Ag", "4i", 0.3406, 0, 0.5734], ["Ba", "4i", 0.1528, 0, 0.7421], ["Hf", "2a", 0, 0, 0], ["Se", "2d", 0, 0.5, 0.5], ["Se", "4i", 0.1587, 0, 0.272], ["Se", "4i", 0.3917, 0, 0.0482]], "relaxed_in": "r²SCAN+rVV10", "starting_structure": "a calculated one, made by putting other elements into a structure from the Materials Project or the Crystallography Open Database and relaxing it with the learned potential PET-OMat"}, "ground_state": {"method": "r²SCAN+rVV10", "program": "dft", "energy_above_hull_meV_per_atom": 30, "magnetic_order": "none"}, "notes_on_the_results": {"notes": ["The undoped crystal's own electrons and holes change the coefficient by 10 μV/K or more up to 10¹⁸ per cm³ at 600 K and up to 10¹⁹ at 900 K, and the second set's often at heavier doping and lower temperature too. Those values hang on the gap, and on giving electrons and holes the same relaxation time. r²SCAN usually makes a gap too narrow. HSE06 gives these bands a gap of 0.85 eV.", "The bands have a gap of 0.43 eV, against a gap of 0.47 eV without spin–orbit coupling.", "Within 0.3 eV of their bottom, the conduction bands have minima at the zone-boundary point k = (1, 0, 0) (one valley). Here k is in the reciprocal axes of the conventional cell. Valleys with a barrier of under 15 meV between them count as one. Where two bands cross, the interpolation can make the crossing look like a valley.", "The sums count the calculated bands' states within 1.2 eV of the band edges, with BoltzTraP2's limit on the Fermi function's argument (fd._FD_XMAX) set to 60. For the second set, our script finds the mean squared velocity at each energy in bins of 0.005 meV, on up to eight randomly shifted k-meshes.", "BoltzTraP2 interpolated the bands from 608 k-points that symmetry leaves distinct, and misses further points near the edges by about 1 meV. The crystal's lattice planes lie up to 9.5 Å apart, so each k-point near a band edge was put on a line of 12 across the zone, at right angles to those planes. As a check, the sums were repeated with lines of half as many, and with a Fourier series that is smoother from one line to the next, each time with other random shifts. That changes the given tables of Seebeck coefficients and conductivities by 2% or less, with a coefficient's size taken as at least 86 μV/K and at most 500.", "The undoped values hang on the gap, and the coefficient above all on the assumption that electrons and holes have the same relaxation time. At 600 and 900 K the two sets disagree even in its sign, so the bands alone don't settle it. At 300 K they hold only for a perfect crystal, since a real one's defects can outnumber so few carriers.", "The values without an axis are for grains of all orientations side by side. In so low a symmetry the axes are the conductivity's principal ones, which are found anew at each doping and temperature. It can conduct under 5% as well along the third as it does at best, so the coefficient there is of little use, and a few carriers of the other sign can set it."]}, "run_times": {"this_property": ["r²SCAN single point, 2 runs (10 atoms): 13 s (36 k-points) and 18 s (144 k-points) on 4 vCPUs (AMD EPYC).", "r²SCAN single point with band energies (10 atoms, 108 k-points, bands at 157 k-points): 16 s on 16 vCPUs (AMD EPYC).", "r²SCAN single point with band energies, 2 runs (10 atoms, 108 k-points): 21 s (bands at 10 k-points) and 26 s (bands at 27 k-points) on 4 vCPUs (AMD EPYC).", "r²SCAN+SOC single point with band energies, 4 runs (10 atoms, 80 k-points): from 26 s (bands at 43 k-points) to 52 s (bands at 123 k-points) on 16 vCPUs, summing to 2.9 min.", "r²SCAN+SOC single point with band energies (10 atoms, 80 k-points, bands at 239 k-points): 1.9 min on 16 vCPUs (Intel Xeon).", "BoltzTraP2, band interpolation and Boltzmann transport, 3 runs (10 atoms, 7 bands): from 12 s (482 irreducible k-points) to 13 s (608 irreducible k-points) on 4 vCPUs (AMD EPYC), summing to 38 s.", "BoltzTraP2, band interpolation and search for valleys (10 atoms, 7 bands, 375 irreducible k-points): 3 s on 4 vCPUs (AMD EPYC).", "Together these used 89 vCPU-minutes."]}}